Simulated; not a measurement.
{"formula": "Bi2Te3", "space_group": "R-3m", "property": "phonon-limited carrier mobility", "of": {"carriers": "holes"}, "method": {"name": "An attempt at the iterated Boltzmann equation with all phonons and electron–phonon matrix elements in PBEsol at the structure given, dipoles and quadrupoles included, on bands that our own script fitted to HSE06's, with spin–orbit coupling in the bands but not in the permittivities", "program": "ABINIT 10.8.3, and our DFT code for HSE06's bands"}, "notes": ["The phonon that bends the layers is hard to interpolate, and our own script may have corrected it, which moved that phonon by 15 to 27% in two tests.", "Spin–orbit coupling, which the permittivities lack, can bring the bands' edges up to about 1 eV closer with so heavy an element, so the electronic permittivity may be too low.", "The remaining notes are on the crystal's structure and ground state.", "The ground state's two gaps alone don't show whether spin–orbit coupling has inverted the bands.", "Without spin–orbit coupling, the gap in r²SCAN+rVV10 of a compound of Pb, Bi or Po can be far wider than the real one, as it is in PbTe and Bi₂Te₃.", "With spin–orbit coupling a gap in r²SCAN+rVV10 is usually too narrow, unless the bands are inverted, so it needn't be nearer the real one than the gap without."], "caution": "Some of these results are doubtful; see the notes after them.", "structure": {"cell": {"a": 4.393, "c": 31.47}, "sites": [["Bi", "6c", 0, 0, 0.3982], ["Te", "3a", 0, 0, 0], ["Te", "6c", 0, 0, 0.2141]], "relaxed_in": "r²SCAN+rVV10", "starting_structure": "a measured one from the Crystallography Open Database"}, "values": {"drift_mobility_300K_cm2_per_V_s": null}, "measured": ["The measured static permittivity is 75, along c, at 15 K, from far-infrared reflectivity, on a single crystal (Richter et al., Physica Status Solidi B, 1977).", "The measured static permittivity is 290, in the basal plane, at 15 K, from far-infrared reflectivity, on a single crystal (Richter et al., Physica Status Solidi B, 1977).", "The measured electronic permittivity is 50, along c (quoted by Richter et al., Physica Status Solidi B, 1977).", "The measured electronic permittivity is 85, in the basal plane (quoted by Richter et al., Physica Status Solidi B, 1977).", "A static permittivity can change greatly with temperature where a phonon is soft."], "ground_state": {"method": "r²SCAN+rVV10", "program": "our DFT code", "energy_above_hull_meV_per_atom": 0, "magnetic_order": "none"}, "notes_on_the_results": {"notes": ["No value is given, since with spin–orbit coupling, PBEsol leaves only 0.09 eV between the valence and conduction states at the band edge, and may even have them in the wrong order. The valleys that are named are PBEsol's, so their places and number may be wrong, above all if it inverts the bands.", "The run's numbers follow all the same, and may be far off. Its mobility at 300 K came out at 930 cm²/(V s) as a mean over directions, with 710 in the basal plane and 1,400 along c.", "Of the holes, 93% lie in six valleys near k = (0, 0.08, 1.18) in the cell's reciprocal vectors and 7% in six valleys near k = (0.18, 0, 1.2) in the cell's reciprocal vectors (90 meV further from the gap). HSE06 can misplace one valley against another by 0.1 eV, which could change the mobility severalfold. The valleys' places and number are PBEsol's.", "Averaged over the holes at 300 K, their conductivity mass is 0.22 mₑ as a mean over directions and their density-of-states mass, for all the valleys together, 0.71 mₑ. The mobility and that conductivity mass imply that they lose their momentum every 120 fs.", "With PBEsol's gap widened by 0.06 eV, and without spin–orbit coupling, the electronic permittivity is 28.7 and the static one 70.8 as a mean over directions. The difference between their inverses, 0.021, and the polar phonons' energy set how strongly those of long wavelength scatter. The highest phonon has 18 meV. At shorter wavelengths the scattering keeps more of PBEsol's own screening.", "With a third as many wavevectors for the carriers, the mobility is 142% higher, so the value isn't converged.", "The remaining notes are on the crystal's structure and ground state.", "Learned potentials relaxed some other structures of this formula and put them higher, and DFT didn't calculate them, so one may still be lower."], "on_the_method": {"known_error": "It leaves out defects, dopants, polarons and two-phonon scattering, and our tests, in which ten mobilities came out 0.7 to 3.2 times those measured, had no run that failed a check, as this one did."}}, "run_times": {"this_property": ["ABINIT, PBEsol search for band valleys with its ground state (5 atoms, bands with spin–orbit coupling): 22 min on 32 vCPUs (AMD EPYC).", "ABINIT, PBEsol DFPT electron–phonon coupling with its ground state and iterative Boltzmann mobilities (5 atoms, 4×4×4 q-mesh, k-meshes up to 46×46×46 near the band edge, bands with spin–orbit coupling): 10 h on 60 vCPUs (Intel Xeon)."]}}